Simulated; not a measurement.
{"formula": "Y3Pd12Sb", "space_group": "P4/mmm", "property": "plasma frequency and Fermi velocity", "method": {"name": "r²SCAN", "program": "The DFT code and BoltzTraP2 26.3.1", "known_error": "In our tests on 28 metals, its plasma frequencies missed the measured ones by 13% in the median and were mostly too high, most of all in the magnets Fe and FeSn, at 1.7 and 2.6 times the measured."}, "notes": ["BoltzTraP2 interpolated the bands from 540 irreducible k-points. The sums over the Fermi surface are at 300 K, without spin–orbit coupling. The plasma frequency is Drude's, unscreened. All electrons are taken to have one mean free path λ, which isn't calculated. Correlations that make electrons heavier are left out."], "structure": {"cell": {"a": 4.087, "c": 16.209}, "sites": [["Y", "1a", 0, 0, 0], ["Y", "2g", 0, 0, 0.2505], ["Pd", "1c", 0.5, 0.5, 0], ["Pd", "1d", 0.5, 0.5, 0.5], ["Pd", "2h", 0.5, 0.5, 0.256], ["Pd", "4i", 0, 0.5, 0.1267], ["Pd", "4i", 0, 0.5, 0.3816], ["Sb", "1b", 0, 0, 0.5]], "relaxed_in": "r²SCAN", "starting_structure": "a calculated one from the Alexandria database"}, "values": {"plasma_frequency_eV": 3.07, "rms_fermi_velocity_1e5_m_per_s": 4.77, "resistivity_times_mean_free_path_1e-16_ohm_m2": 27.7, "lowest_plasma_frequency_eV": 2.58, "highest_plasma_frequency_eV": 3.3, "resistivity_times_mean_free_path_along_best_axis_1e-16_ohm_m2": 25.0, "resistivity_times_mean_free_path_along_worst_axis_1e-16_ohm_m2": 35.1}, "ground_state": {"method": "r²SCAN", "program": "dft", "energy_above_hull_meV_per_atom": 10, "magnetic_order": "none"}, "notes_on_the_results": {"notes": ["The plasma frequency is 3.30 eV in the ab plane and 2.58 along c, with a root mean square of 3.07. On their own k-mesh, these sums have 0.27 states per eV and atom at the Fermi level.", "The resistivity times λ is 25.0 × 10⁻¹⁶ Ω m² in the ab plane and 35.1 along c, with a harmonic mean of 27.7."]}, "run_times": {"this_property": ["r²SCAN single point with band energies, 7 runs (16 atoms, 196 k-points): from 12 s (bands at 40 k-points) to 45 s (bands at 540 k-points) on 16 vCPUs (AMD EPYC), summing to 3.4 min.", "BoltzTraP2, band interpolation and Boltzmann transport, 4 runs (16 atoms, 10 bands): from 5 s (90 irreducible k-points) to 7 s (540 irreducible k-points) on 4 vCPUs (AMD EPYC), summing to 24 s.", "Together these used 55 vCPU-minutes."]}}